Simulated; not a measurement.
{"formula": "CeNi2Al3", "space_group": "P6/mmm", "property": "relaxed structure and ground state", "method": {"name": "PBE", "program": "dft", "in_general": "The crystal is relaxed with density functional theory in a plane-wave PAW code, using PBE, a GGA functional, with spin. DFT starts from a learned potential's guess (PET-MAD or PET-OMat) where that lies near the starting structure, and from the starting structure too where the guess goes far. A few collinear magnetic orders are tried wherever a moment survives, and the relaxation keeps the starting symmetry unless such an order lowers it. All this is at 0 K, for perfectly ordered crystals, without zero-point energy, spin–orbit coupling, a Hubbard U or long-range dispersion forces."}, "notes": ["Ce's 4f electrons are in the valence. Functionals often place such levels poorly, and we haven't tested PBE on them."], "values": {"volume_Å3_per_atom": 16.34, "density_g_per_cm3": 5.73, "formation_energy_eV_per_atom": -0.603, "band_gap_eV": 0.0, "magnetic_order": "none"}, "structure": {"cell": {"a": 5.291, "c": 4.043}, "sites": [["Ce", "1a", 0, 0, 0], ["Ni", "2c", "1/3", "2/3", 0], ["Al", "3g", 0.5, 0, 0.5]], "relaxed_in": "PBE", "starting_structure": "a calculated one from the Materials Project", "before_relaxation": {"space_group": "P6/mmm", "cell": {"a": 5.25, "c": 4.016}, "sites": [["Ce", "1a", 0, 0, 0], ["Ni", "2c", "1/3", "2/3", 0], ["Al", "3g", 0.5, 0, 0.5]]}}, "notes_on_the_results": {"notes": ["Relaxed CeNi₂Al₃: space group P6/mmm, 6 atoms in the primitive cell, 16.34 Å³ per atom, 5.73 g/cm³", "Neighbours: Ce has 6 Ni at 3.05 Å and 12 Al at 3.33 Å. Ni has 6 Al at 2.53 Å, 3 Ce at 3.05 Å and 3 Ni at 3.05 Å. Al has 4 Ni at 2.53 Å, 4 Al at 2.65 Å and 4 Ce at 3.33 Å [icosahedron].", "Formation energy: −0.603 eV per atom, from fcc Ce (space group Fm-3m), ferromagnetic fcc Ni (space group Fm-3m) and fcc Al (space group Fm-3m).", "Magnetism: no moments. No lower state came from starting with parallel or opposed spins.", "Band gap (PBE): none, so it is a metal. The density of states at the Fermi level, averaged over about 0.1 eV, is 0.88 per eV per atom."]}, "run_times": {"this_calculation": ["PBE single point, 17 runs: from 2 s (6 atoms, 441 k-points, light settings) to 66 s (12 atoms, 240 k-points, spin-polarised, light settings) on 4 vCPUs (AMD EPYC), summing to 4.8 min.", "PBE relaxation (6 atoms, 441 k-points, 5 steps): 12 s on 4 vCPUs (AMD EPYC).", "PBE single point with band energies (6 atoms, 640 k-points, bands at 192 k-points): 7 s on 4 vCPUs (AMD EPYC).", "Together these used 21 vCPU-minutes."]}}